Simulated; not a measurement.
{"title": "HF splitting its H–F bond, from starts over GaF₂ and P, on bare GaP(110) (after 2 HF)", "sort": "a cation's further halogenation", "process": "chemical etching, by neutral molecules or atoms in a vacuum, with no ions, light or solvent", "equation": "*GaF₂ + HF(g) → *GaF₂–F + H (on 1 P), where F65 is shared with Ga51", "notation": "A star marks an atom that is bound to the rest of the solid, a dot a dangling bond, and (g) one molecule or atom in the gas. A cation is written with every halogen that touches it, shared ones included, and without its other anions, so that isn't its valence.", "surface": "bare GaP(110). The surface had already been through *Ga + *P + HF(g) → *Ga–F + *P–H. Then came *GaF + *P + HF(g) → *GaF–F + *P–H. Each earlier step gave the lowest such product that a search found, whatever its barrier. A freer search of one of those steps ended with another bond broken, and the search for this step didn't start from that form, whatever its energy.", "molecules": ["HF, hydrogen fluoride"], "series": [{"series": "A molecule parts over two of the surface's atoms (the etchant: HF; the proton's relay: none; the earlier steps: 2 × HF on one cation; the atoms to which its halves are drawn: a cation and P)", "what_changes": "the surface and its site", "here": "bare GaP(110); Ga and P"}, {"series": "A molecule parts over two of the surface's atoms (the etchant: HF; the proton's relay: none; the surface: bare GaP(110); the atoms to which its halves are drawn: Ga and P; the earlier steps' gas: HF)", "what_changes": "the number of earlier steps on that atom", "here": "2"}, {"series": "A molecule parts over two of the surface's atoms (the etchant: HX; the proton's relay: none; the surface: bare GaP(110); the earlier steps: 2 × HX on one Ga; the atoms to which its halves are drawn: Ga and P)", "what_changes": "the halogen X", "here": "F"}], "method": {"slab": "The slab was cut from the bulk crystal, with 5 atomic layers and a bare, relaxed back. The lowest 2 are held. For this record DFT relaxed all but the 24 held atoms of the slab's 64 (Ga₃₀P₃₀H₂F₂), in a periodic cell of 11.53 by 10.87 Å at 90° (1.25 nm²) that is 25 Å high.", "dft": "Plane-wave PAW DFT, with a cutoff of 570 eV (around which the plane waves fade out), a 2×2 mesh of k-points shifted from Γ by 0.5 and 0.5 of a step, Gaussian smearing of 0.01 eV and a dipole correction. Each gas is one molecule in a box, at the same cutoff. Structures were converged on r²SCAN+rVV10's own forces, to 0.03 eV/Å unless a doubt says otherwise, by our optimiser, in which a learned potential only chooses the next point. Each energy is then a single point with a search for lower electronic states, magnetic ones included. The values in HSE06-D3(BJ), rev-vdW-DF2, RPBE and ωB97M-V are such single points on r²SCAN+rVV10's structures, and not those methods' own minima or saddles. RPBE has no dispersion term, so can put a state that dispersion binds, as it does a large adsorbed molecule, far too high.", "search": "Paths were searched with the potential PET-MAD (PET-MAD-S 1.6, learned from r²SCAN without spin), with D3(BJ) added. From 2 choices of reacting atoms it relaxed 96 poses with the bonds half made, tried to climb from 2 of them to saddles, and drove the bonds from 10 other starts, and found 8 paths, repeats included. 2 of the lowest paths were then tried in DFT. The record gives one that runs downhill from the gas if there is one, and otherwise the lowest, preferring those without side reactions. Each saddle has a negative curvature in DFT, and was followed down on both sides. A lower path, or another reaction altogether, may exist. Any barrier between the gas and the path's start wasn't searched for in DFT. Beside those counts, a second search from 22 new starts, with another learned potential, offered DFT one further path. The path that is given came from it.", "zero_point_terms": "They are harmonic, from the vibrations of 13 atoms at and around the reacting bonds, with all the others held.", "warnings": "The optimiser's points go through the program's interface for dynamics, which can warn of a trajectory's energy whenever the search jumps to an unrelated structure. A real change of electronic state at a given structure shows against its single point, and is then listed as a doubt."}, "known_errors": ["This sort of step hasn't been checked against measurements. Where 17 saddles from the same search were set against experiments, mostly for small molecules on silicon and metals, r²SCAN+rVV10's energy from the gas was off by 0.38 eV on average (70% of their mean size), and too low in 16.", "In a random 44 steps with a whole barrier, a harder search from another seed moved that by a mean 0.04 eV (3%), and lowered no highest saddle by over 0.05 eV, but in two it found only a barrier 0.3 or 0.5 eV (5 or 48%) higher. Of eight with a partial or stray path, it lowered one by 1.05 eV (75% of those barriers' mean). Of 11 with no barrier, it gave a saddle in one. ", "Energies are electronic ones, extrapolated to no smearing, with no zero-point, thermal or entropy terms and no spin–orbit coupling. They hold for this slab and coverage, and the slab's size wasn't varied for this case.", "A surface that earlier steps prepared may not be in its lowest form. "], "doubts": ["Some of these results are doubtful; see the notes after them."], "reacting_bonds": {"mechanism_searched": "The molecule's F goes to Ga. Its H is drawn towards P, but may end elsewhere.", "site_and_mechanism": "over two atoms that aren't bonded", "bonds_to_form": ["Ga49–F65"], "bonds_to_break": ["F65–H66"], "pairs_that_the_search_drew_together": ["P56–H66"]}, "outcome": "Two saddles were found on the path. On its path the gas has already split at other atoms by intermediate 1, at -1.43 eV in r²SCAN+rVV10, and the way on to the named cation is uphill.", "values": [{"quantity": "barrier", "definition": "The energy of saddle 2 less that of intermediate 1. It's the path's largest rise from a minimum to a later saddle.", "eV": {"r²SCAN+rVV10": 0.54, "HSE06-D3(BJ)": 0.61, "rev-vdW-DF2": 0.52, "RPBE": 0.64, "ωB97M-V": 0.5}, "agreement": "The slab's 4 methods with dispersion span 0.11 eV, or 20% of r²SCAN+rVV10's value.", "zero_point_term_to_add_eV": {"r²SCAN+rVV10": -0.02}}, {"quantity": "saddle's energy from the gas", "definition": "The energy of saddle 1 less that of the reactants apart. It's negative where the saddle lies below the gas's level. Each method takes its own largest such value, among the sound states that it calculated, so in RPBE it's from the reactants apart to saddle 2.", "eV": {"r²SCAN+rVV10": -0.78, "HSE06-D3(BJ)": -0.6, "rev-vdW-DF2": -0.67, "RPBE": -0.32, "ωB97M-V": -0.59}, "agreement": "The slab's 4 methods with dispersion agree on the sign, and span 0.19 eV, or 24% of r²SCAN+rVV10's value. RPBE, without dispersion, has the same sign as r²SCAN+rVV10.", "zero_point_term_to_add_eV": {"r²SCAN+rVV10": -0.07}}, {"quantity": "reverse barrier", "definition": "The energy of saddle 1 less that of intermediate 1. It's the largest such rise on the way back from the path's end.", "eV": {"r²SCAN+rVV10": 0.65, "HSE06-D3(BJ)": 0.69, "rev-vdW-DF2": 0.59, "RPBE": 0.63, "ωB97M-V": 0.79}, "agreement": "The slab's 4 methods with dispersion span 0.20 eV, or 31% of r²SCAN+rVV10's value.", "zero_point_term_to_add_eV": {"r²SCAN+rVV10": -0.09}}, {"quantity": "adsorption energy", "definition": "The energy of the path's start less that of the reactants apart. It's negative where the gas binds, before it reacts. Only places near the reacting sites were searched.", "eV": {"HSE06-D3(BJ)": -0.75, "rev-vdW-DF2": -0.72, "RPBE": -0.39, "ωB97M-V": -0.78}, "zero_point_term_to_add_eV": {"r²SCAN+rVV10": 0.04}}, {"quantity": "reaction energy", "definition": "The energy of the path's end less that of the reactants apart. It's negative where the step releases energy. The product is the minimum in which this path ends, and may not be the lowest.", "eV": {"r²SCAN+rVV10": -0.97, "HSE06-D3(BJ)": -0.74, "rev-vdW-DF2": -0.8, "RPBE": -0.47, "ωB97M-V": -1.0}, "agreement": "The slab's 4 methods with dispersion agree on the sign, and span 0.26 eV, or 27% of r²SCAN+rVV10's value. RPBE, without dispersion, has the same sign as r²SCAN+rVV10.", "zero_point_term_to_add_eV": {"r²SCAN+rVV10": 0.01}}], "rate_constants": {"about": "log₁₀ of rates in s⁻¹ over one saddle at one site, by harmonic transition-state theory. Each takes its method's energies, and r²SCAN+rVV10's quantum vibrations of the atoms that the zero-point terms cover, with those under 50 cm⁻¹ raised to that. The spread is that of the methods with dispersion. It isn't the whole error, since tunnelling, other paths, anharmonic motion and the other atoms' entropy are left out. None is given where a barrier is too low for the theory, or from a molecule that the method binds by under 3kT. They haven't been checked against measurements, and aren't rates of growth or etching.", "tables": [{"of": "From intermediate 1 over saddle 2.", "rates": [{"celsius": 25, "log10_per_second": {"r²SCAN+rVV10": 3.4, "HSE06-D3(BJ)": 2.2, "rev-vdW-DF2": 3.8, "RPBE": 1.8, "ωB97M-V": 4.2}, "spread_in_decades": 2.0}, {"celsius": 250, "log10_per_second": {"r²SCAN+rVV10": 7.3, "HSE06-D3(BJ)": 6.6, "rev-vdW-DF2": 7.5, "RPBE": 6.4, "ωB97M-V": 7.7}, "spread_in_decades": 1.1}, {"celsius": 600, "log10_per_second": {"r²SCAN+rVV10": 9.3, "HSE06-D3(BJ)": 8.9, "rev-vdW-DF2": 9.5, "RPBE": 8.8, "ωB97M-V": 9.6}, "spread_in_decades": 0.7}]}, {"of": "Backwards from intermediate 1 over saddle 1.", "rates": [{"celsius": 25, "log10_per_second": {"r²SCAN+rVV10": 3.0, "HSE06-D3(BJ)": 2.4, "rev-vdW-DF2": 4.2, "RPBE": 3.3, "ωB97M-V": 0.7}, "spread_in_decades": 3.5}, {"celsius": 250, "log10_per_second": {"r²SCAN+rVV10": 7.2, "HSE06-D3(BJ)": 6.9, "rev-vdW-DF2": 7.8, "RPBE": 7.4, "ωB97M-V": 5.9}, "spread_in_decades": 1.9}, {"celsius": 600, "log10_per_second": {"r²SCAN+rVV10": 9.4, "HSE06-D3(BJ)": 9.2, "rev-vdW-DF2": 9.8, "RPBE": 9.5, "ωB97M-V": 8.6}, "spread_in_decades": 1.2}]}]}, "notes": ["A separate search over sites and conformers found no product of this equation alone that lies more than 0.05 eV below this path's."], "states": {"about": "All of these are r²SCAN+rVV10's, unless a key names another method. An atom's number is its place in the cell, and a bonded neighbour is any atom within about 1.3 times the sum of the covalent radii, which at a saddle can be a mere contact. Energies count from the surface before the step, with any arriving gas far away. An imaginary wavenumber is from DFT's curvature along a direction that the optimiser's model gave, so its size is a lower limit. Stiff vibrations are the harmonic ones above 1300 cm⁻¹, of the atoms around the reacting bonds alone. A slab's gap and edges are those of the whole thin slab at its k-points, surface states and underside included, so they aren't the material's own. Those points omit Γ, so they can overstate even the slab's gap, and serve only to compare states. Where a molecule has no bound empty level, its LUMO is a state of its box. The dipole is the whole cell's, and is positive where its positive end is on top.", "in_order": [{"state": "the surface before the step", "is": "a minimum", "stiff_vibrations_per_cm": [2404, 2404], "bonded_neighbours_Å": {"Ga49": "F61 1.76, F63 1.79, P55 2.38, P59 2.38", "P56": "Ga52 2.30, Ga50 2.30, Ga39 2.39"}, "bader_charges_e": {"Ga49": 1.63, "P56": -0.74}, "gap_eV": {"r²SCAN+rVV10": 1.88, "HSE06-D3(BJ)": 2.3}, "band_edges_from_the_vacuum_eV": {"r²SCAN+rVV10": {"highest_filled": -6.35, "lowest_empty": -4.47}, "HSE06-D3(BJ)": {"highest_filled": -6.6, "lowest_empty": -4.29}}, "dipole_e_Å": -0.33}, {"state": "the arriving gas", "is": "a molecule of HF", "lengths_Å": {"F65–H66": 0.92}, "stiff_vibrations_per_cm": [4095], "bonded_neighbours_Å": {"F65": "H66 0.92", "H66": "F65 0.92"}, "bader_charges_e": {"F65": -0.72, "H66": 0.72}, "homo_lumo_gap_eV": {"r²SCAN+rVV10": 9.73, "HSE06-D3(BJ)": 10.74}}, {"state": "the path's start", "is": "a minimum", "lengths_Å": {"Ga49–F65": 3.78, "F65–H66": 0.99, "P56–H66": 2.13}, "stiff_vibrations_per_cm": [2400, 2403, 2715], "bonded_neighbours_Å": {"Ga49": "F61 1.77, F63 1.78, P55 2.37, P59 2.39", "P56": "Ga52 2.30, Ga50 2.32, Ga39 2.41", "F65": "H66 0.99, Ga51 2.15", "H66": "F65 0.99"}, "bader_charges_e": {"Ga49": 1.62, "P56": -0.85, "F65": -0.76, "H66": 0.68, "sum over the atoms from the gas": -0.08}, "gap_eV": {"r²SCAN+rVV10": 1.9, "HSE06-D3(BJ)": 2.33}, "dipole_e_Å": -0.31, "other_bonds_since_the_reactants": "Ga51–F65 formed"}, {"state": "saddle 1", "is": "a saddle", "energy_eV": -0.78, "lengths_Å": {"Ga49–F65": 3.82, "F65–H66": 1.19, "P56–H66": 1.73}, "angles_deg": {"H66–F65–Ga49": 87}, "imaginary_wavenumber_per_cm": 738, "stiff_vibrations_per_cm": [2392, 2400], "bonded_neighbours_Å": {"Ga49": "F61 1.76, F63 1.78, P55 2.36, P59 2.39", "P56": "H66 1.73, Ga52 2.31, Ga50 2.34, Ga39 2.42", "F65": "H66 1.19, Ga51 1.98", "H66": "F65 1.19, P56 1.73"}, "bader_charges_e": {"Ga49": 1.62, "P56": -0.81, "F65": -0.72, "H66": 0.46, "sum over the atoms from the gas": -0.26}, "gap_eV": {"r²SCAN+rVV10": 1.9, "HSE06-D3(BJ)": 2.33}, "dipole_e_Å": -0.34, "other_bonds_since_the_reactants": "Ga51–F65 formed"}, {"state": "intermediate 1", "is": "a minimum", "energy_eV": -1.43, "lengths_Å": {"Ga49–F65": 4.11, "F65–H66": 2.76, "P56–H66": 1.41}, "stiff_vibrations_per_cm": [2398, 2402, 2420], "bonded_neighbours_Å": {"Ga49": "F61 1.77, F63 1.78, P55 2.36, P59 2.40", "P56": "H66 1.41, Ga50 2.34, Ga52 2.34, Ga39 2.43", "F65": "Ga51 1.78", "H66": "P56 1.41"}, "bader_charges_e": {"Ga49": 1.62, "P56": -0.12, "F65": -0.75, "H66": -0.4, "sum over the atoms from the gas": -1.15}, "gap_eV": {"r²SCAN+rVV10": 1.9, "HSE06-D3(BJ)": 2.33}, "dipole_e_Å": -0.45, "other_bonds_since_the_reactants": "Ga51–F65 formed"}, {"state": "saddle 2", "is": "a saddle", "energy_eV": -0.89, "lengths_Å": {"Ga49–F65": 2.25, "F65–H66": 2.62, "P56–H66": 1.41}, "angles_deg": {"H66–F65–Ga49": 88}, "imaginary_wavenumber_per_cm": 74, "stiff_vibrations_per_cm": [2347, 2400, 2445], "bonded_neighbours_Å": {"Ga49": "F63 1.76, F61 1.76, F65 2.25, P55 2.32", "P56": "H66 1.41, Ga52 2.33, Ga50 2.34, Ga39 2.43", "F65": "Ga51 1.89, Ga49 2.25", "H66": "P56 1.41"}, "bader_charges_e": {"Ga49": 1.74, "P56": -0.12, "F65": -0.77, "H66": -0.41, "sum over the atoms from the gas": -1.18}, "gap_eV": {"r²SCAN+rVV10": 1.89, "HSE06-D3(BJ)": 2.32}, "dipole_e_Å": -0.32, "other_bonds_since_the_reactants": "Ga51–F65 formed, and Ga49–P59 parted"}, {"state": "the path's end", "is": "a minimum", "energy_eV": -0.97, "lengths_Å": {"Ga49–F65": 1.96, "F65–H66": 2.81, "P56–H66": 1.41}, "stiff_vibrations_per_cm": [2317, 2389, 2446], "bonded_neighbours_Å": {"Ga49": "F63 1.74, F61 1.75, F65 1.96, P55 2.32", "P56": "H66 1.41, Ga52 2.34, Ga50 2.34, Ga39 2.44", "F65": "Ga49 1.96, Ga51 1.97", "H66": "P56 1.41"}, "bader_charges_e": {"Ga49": 1.82, "P56": -0.13, "F65": -0.77, "H66": -0.42, "sum over the atoms from the gas": -1.18}, "gap_eV": {"r²SCAN+rVV10": 1.87, "HSE06-D3(BJ)": 2.31}, "dipole_e_Å": -0.29, "other_bonds_since_the_reactants": "Ga51–F65 formed, and Ga49–P59 parted"}]}, "structures": {"about": "Positions in Å of the reacting groups and the atoms that hold them, with the vacuum along +z. The minima and saddles are r²SCAN+rVV10's. The slab is periodic in its plane, so two bonded atoms may be printed a cell apart.", "the path's start": "Ga39 5.66 -2.66 11.97; Ga49 3.86 0.44 14.81; Ga50 3.84 -4.98 13.54; Ga51 7.73 0.09 13.64; Ga52 7.73 -5.04 13.46; P55 5.81 1.40 13.87; P56 5.83 -3.88 14.04; P59 1.84 1.35 13.89; F61 4.01 -1.26 15.24; F63 3.78 1.38 16.33; F65 7.18 -1.33 15.15; H66 6.60 -2.10 14.91", "saddle 1": "Ga39 5.67 -2.65 11.88; Ga49 3.81 0.50 14.88; Ga50 3.82 -4.94 13.56; Ga51 7.66 -0.05 13.72; Ga52 7.79 -5.04 13.46; P55 5.78 1.36 13.90; P56 5.86 -3.87 13.96; P59 1.81 1.37 13.90; F61 3.84 -1.22 15.26; F63 3.75 1.46 16.38; F65 7.09 -1.46 14.99; H66 6.45 -2.42 14.69", "saddle 2": "Ga39 5.69 -2.61 11.89; Ga49 4.64 -0.07 14.92; Ga50 3.66 -5.10 13.50; Ga51 7.74 0.12 13.77; Ga52 7.85 -5.14 13.46; P55 5.86 1.53 13.77; P56 5.77 -4.13 13.79; P59 2.05 1.26 13.98; F61 4.08 -1.73 15.06; F63 4.36 0.69 16.48; F65 6.75 -0.83 15.08; H66 5.79 -3.26 14.89", "the path's end": "Ga39 5.67 -2.59 11.90; Ga49 5.23 -0.11 15.38; Ga50 3.66 -5.12 13.48; Ga51 7.84 0.18 13.70; Ga52 7.86 -5.15 13.46; P55 5.90 1.52 13.87; P56 5.77 -4.15 13.77; P59 2.04 1.36 14.01; F61 4.32 -1.60 15.25; F63 5.12 0.59 16.98; F65 7.05 -0.82 15.21; H66 5.77 -3.30 14.90"}, "notes_on_the_results": {"doubts": ["One of the potential's lowest adsorbed complexes reacted as DFT relaxed it, by this step or another, so there may be a way with no barrier."]}, "run_times": ["search for the lowest product with the learned potential PET-MAD and D3(BJ), 4 runs (62 to 66 atoms): 105 to 199 s each on 16 vCPUs (AMD EPYC, Intel Xeon).", "r²SCAN+rVV10 relaxation, with the learned potential PET-MAD choosing the steps, 12 runs (60 to 66 atoms): 42 to 910 s each on 16 vCPUs (AMD EPYC, Intel Xeon).", "r²SCAN+rVV10 single point, with a search for lower electronic states, 17 runs (60 to 66 atoms): 78 to 388 s each on 16 vCPUs (AMD EPYC, Intel Xeon, Intel Xeon 6975P-C).", "r²SCAN+rVV10 relaxation of a molecule in the DFT code, with the learned potential PET-MAD choosing the steps (2 atoms): 11 s on 8 vCPUs (AMD EPYC).", "r²SCAN+rVV10 single point of a molecule in the DFT code, with a search for lower electronic states (2 atoms): 17 s on 8 vCPUs (AMD EPYC).", "relaxations with the learned potential PET-MAD and D3(BJ) (64 atoms): 38 s on 8 vCPUs (Intel Xeon).", "search for the step's paths with the learned potential PET-MAD and D3(BJ) (66 atoms): 1,290 s on 16 vCPUs (AMD EPYC).", "starts for a second search with the learned potential PET-MAD and D3(BJ) (66 atoms): 65 s on 8 vCPUs (Intel Xeon).", "searches for saddles and their ends with a learned potential, and not DFT (66 atoms): 92 s on one shared H100.", "single points on a second search's paths with the learned potential PET-MAD and D3(BJ) (66 atoms): 29 s on 4 vCPUs (AMD EPYC).", "r²SCAN+rVV10 search for saddles and their ends in the DFT code, with the learned potential PET-MAD choosing the steps (66 atoms): 773 s on 16 vCPUs (AMD EPYC).", "rev-vdW-DF2 single point of a molecule in the DFT code, with a search for lower electronic states (2 atoms): 9 s on 8 vCPUs (AMD EPYC).", "RPBE single point of a molecule in the DFT code, with a search for lower electronic states (2 atoms): 6 s on 8 vCPUs (AMD EPYC).", "HSE06-D3(BJ) single point of a molecule in the DFT code, with a search for lower electronic states (2 atoms): 12 s on 8 vCPUs (AMD EPYC).", "ωB97M-V single point of a molecule in the DFT code, with a search for lower electronic states (2 atoms): 30 s on 8 vCPUs (AMD EPYC).", "rev-vdW-DF2 single point, with a search for lower electronic states (64 atoms): 80 s on 16 vCPUs (Intel Xeon).", "RPBE single point, with a search for lower electronic states (64 atoms): 94 s on 16 vCPUs (AMD EPYC 9755).", "HSE06-D3(BJ) single point, with a search for lower electronic states (64 atoms): 21 s on one H100.", "ωB97M-V single point, with a search for lower electronic states (64 atoms): 53 s on one H100.", "rev-vdW-DF2 single points on 5 structures in the DFT code, with a search for lower electronic states (66 atoms): 900 s on 16 vCPUs (Intel Xeon).", "RPBE single points on 5 structures in the DFT code, with a search for lower electronic states (66 atoms): 486 s on 16 vCPUs (AMD EPYC 9755).", "HSE06-D3(BJ) single points on 5 structures in the DFT code, with a search for lower electronic states (66 atoms): 90 s on one H100.", "ωB97M-V single points on 5 structures in the DFT code, with a search for lower electronic states (66 atoms): 285 s on one H100.", "r²SCAN+rVV10 force constants by finite differences in the DFT code, 6 runs (64 to 66 atoms): 1,188 to 3,160 s each on 16 vCPUs (AMD EPYC 9755, Intel Xeon).", "r²SCAN+rVV10 force constants by finite differences in the DFT code (2 atoms): 25 s on 8 vCPUs (AMD EPYC)."]}